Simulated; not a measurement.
{"material": "amorphous HfSiO₄", "defect": "Ce in place of Hf", "method": "These results are calculated by density functional theory, in the hybrid HSE06 unless a key names another functional. The film is modelled by 6 periodic cells, with no surface, which were chosen from 8 for a low energy, a wide gap and few dangling bonds. First the learned potential PET-MAD-S 1.6 quenched them from the melt at about 70 K/ps, with springs to keep hot anions from pairing. r²SCAN then aged each by keeping whichever of over 100 local disturbances lowered it, and r²SCAN+rVV10 relaxed it to zero stress. Plain r²SCAN then relaxed its atoms once more. Each site is a random Hf atom of a cell. The film only relaxes about the defect, and isn't melted or annealed with it, so an impurity that was there during growth may be bonded otherwise. Our plane-wave PAW DFT code relaxed each charge at fixed volume and spin, first in r²SCAN (500 eV) from distorted starts and from the neighbouring charges' structures, and then in HSE06 (450 eV) from the best of those, at Γ. Spin–orbit coupling and zero-point motion are left out. Charged cells have Kumagai and Oba's correction, and vertical levels that of Gake et al., both in our own code, with the film's dielectric constants from perturbation theory in r²SCAN, at Γ in one to three of its cells.", "known_error": "In our tests, mostly on vacancies, H and main-group guests in oxides and nitrides, a site's thermodynamic level in HSE06 moved by 0.05 eV in VASP at the same structures (root mean square), by 0.2 in a cell four times as large, and by 0.2 with 60% more starts, which moved a mean of six sites by 0.1. Most hardly moved, and a few by 1 eV or more. Those starts moved HSE06's vertical levels by 0.4 eV, and formation energies in both HSE06 and r²SCAN by 0.2, apart from two sites in Si₃N₄. Where we compared them, HSE06's gaps of such cells lay from about 1.5 eV under measured ones (SiO₂ and AlN) to about 1 over (Nb₂O₅), so whether a level near an edge is in a real film's gap isn't settled.", "check_against_measurements": "In HSE06, eleven vertical levels in amorphous oxides were 0.9 eV from measured absorption, photoemission and detrapping energies (root mean square), which misses our bar of 0.6, though an absorption also has the attraction that these leave out. The error in a change was 1.2 eV, against 2.1 for predicting none. HSE06's thermodynamic levels in two silicate glasses failed against redox potentials in melts: under 80% of pairs were in order, and changes were worse than predicting none. A melt compensates each charge and these cells don't, and the errors follow the defect's charge, by about 1 eV for each unit.", "definitions": "A level is the Fermi level at which two relaxed charges are equal in energy, whatever barrier lies between them. A vertical level keeps the atoms of its first charge, and has no attraction between electron and hole. Each method's edges are its own highest filled and lowest empty levels of the same cell with nothing added. They can be tail states, and they and the film's own traps can lie on the miscoordinated atoms that a fast quench leaves. U is the level at which a charge gains an electron less that at which it loses one. It is given only at sites where every carrier is on or beside the defect, and the spin on the Ce changes in both steps with no bond between anions made or broken, so its mean needn't be the difference of the mean levels. A carrier counts as spread if under about half of it lies in a sphere of 15 atoms' volume. So small a cell can't hold a shallow, hydrogen-like state. A state with no unpaired electron is spin-restricted. Each method has its own state of each charge, which is the lowest that it found, except that one with a spread carrier has to be 0.7 eV lower to count, and one with a carrier trapped elsewhere 0.5 eV. Charges that weren't tried can be lower, as the film itself can trap further carriers. A bond is any contact within 0.45 Å of the covalent radii's sum that no third atom bridges at over 80°. Formation energies have the Fermi level at the method's own valence edge, and exchange atoms with fcc Ce and hcp Hf. They leave out what the glass itself gained, where undoing the defect shows a gain. If the Ce held all the change, its formal valence would be the charge plus 4. An atom's spin or share is that in its Voronoi cell.", "charges_tried": ["+1", "0", "−1"], "site": "5 of 6", "place_angstrom": [7.26, 10.35, 9.0], "bonds_of_the_Hf_that_was_there_in_r2scan": "O at 2.00, O at 2.07, O at 2.08, O at 2.14, O at 2.19, O at 2.21, O at 2.38 Å", "the_host_cells_atoms_by_number_of_bonds_in_r2scan": {"Hf": {"5": 5, "6": 9, "7": 4}, "O": {"2": 40, "3": 29, "4": 3}, "Si": {"4": 18}}, "structure_before_relaxing_made_from_the_r2scan_host": {"lattice_angstrom": [[11.917, 0.089, -0.048], [0.1, 10.959, -0.023], [-0.044, -0.022, 11.707]], "positions_angstrom": {"Hf1": [8.77, 1.28, 11.3], "Hf2": [3.52, 7.93, 1.06], "Hf3": [5.63, 10.28, 0.23], "Hf4": [11.68, 1.98, 4.82], "Hf5": [3.83, 9.63, 4.35], "Hf6": [6.43, 8.06, 6.2], "Hf7": [4.87, 8.41, 9.19], "Hf8": [7.52, 6.52, 8.94], "Hf9": [10.15, 3.34, 2.2], "Hf10": [7.11, 8.44, 2.9], "Hf11": [7.24, 3.29, 9.19], "Hf12": [11.33, 5.19, 5.19], "Hf13": [0.29, 3.2, 10.49], "Hf14": [1.76, 10.79, 9.39], "Hf15": [8.92, 8.49, 11.28], "Hf16": [0.06, 0.48, 0.44], "Hf17": [10.35, 4.05, 7.98], "O18": [3.36, 3.97, 8.41], "O19": [3.06, 6.53, 9.05], "O20": [10.43, 0.71, 10.25], "O21": [10.52, 1.32, 3.08], "O22": [12.01, 10.23, 8.63], "O23": [5.75, 6.94, 8.07], "O24": [9.33, 9.65, 9.22], "O25": [10.73, 4.71, 10.14], "O26": [1.11, 6.04, 4.98], "O27": [8.04, 8.33, 4.79], "O28": [8.25, 10.84, 2.82], "O29": [1.53, 7.56, 7.08], "O30": [10.36, 8.79, 5.96], "O31": [9.82, 6.41, 4.9], "O32": [5.85, 2.89, 10.71], "O33": [8.52, 4.91, 8.46], "O34": [10.9, 3.3, 6.06], "O35": [6.68, 6.6, 2.67], "O36": [0.69, 7.6, 9.62], "O37": [2.1, 0.93, 7.92], "O38": [6.04, 6.36, 5.38], "O39": [10.88, 8.17, 11.49], "O40": [10.05, 0.55, 7.5], "O41": [5.52, 9.01, 1.8], "O42": [1.62, 1.9, 5.44], "O43": [7.21, 8.32, 9.88], "O44": [6.12, 0.85, 1.35], "O45": [4.07, 4.96, 10.86], "O46": [11.17, 2.48, 0.46], "O47": [8.79, 6.39, 10.75], "O48": [5.72, 9.12, 4.58], "O49": [7.51, 0.25, 7.24], "O50": [1.34, 0.48, 1.91], "O51": [11.59, 3.72, 3.56], "O52": [8.39, 8.41, 1.4], "O53": [8.7, 1.75, 5.4], "O54": [8.72, 2.66, 7.79], "O55": [5.89, 9.38, 7.68], "O56": [8.45, 2.06, 1.49], "O57": [3.17, 10.62, 5.87], "O58": [5.26, 4.59, 3.55], "O59": [1.71, 7.49, 0.34], "O60": [3.64, 10.64, 0.53], "O61": [10.53, 9.63, 3.43], "O62": [11.61, 11.06, 5.31], "O63": [3.98, 2.03, 6.62], "O64": [7.8, 10.4, 11.31], "O65": [11.17, 5.58, 7.12], "O66": [5.84, 3.29, 7.88], "O67": [8.3, 7.44, 7.07], "O68": [1.64, 4.57, 10.28], "O69": [4.63, 8.21, 11.17], "O70": [11.74, 2.81, 8.69], "O71": [3.7, 0.37, 3.22], "O72": [0.91, 9.76, 11.18], "O73": [3.19, 7.84, 5.03], "O74": [5.96, 4.7, 0.99], "O75": [5.39, 10.35, 9.91], "O76": [4.39, 4.5, 6.05], "O77": [10.21, 10.81, 1.0], "O78": [7.63, 1.3, 9.68], "O79": [8.87, 3.71, 3.67], "O80": [2.84, 9.01, 8.9], "O81": [6.82, 2.05, 3.62], "O82": [2.78, 9.19, 2.49], "O83": [6.51, 5.19, 10.09], "O84": [8.66, 3.46, 10.85], "O85": [9.91, 4.9, 1.0], "O86": [6.94, 3.88, 5.46], "O87": [0.75, 8.63, 4.77], "O88": [1.23, 1.33, 10.74], "O89": [4.13, 6.35, 1.94], "Si90": [8.7, 1.27, 6.96], "Si91": [7.29, 1.24, 2.34], "Si92": [7.84, 2.89, 4.58], "Si93": [0.51, 8.15, 11.15], "Si94": [2.66, 1.13, 6.41], "Si95": [5.55, 4.38, 11.16], "Si96": [5.65, 4.84, 5.11], "Si97": [10.5, 10.73, 8.84], "Si98": [9.23, 7.66, 5.71], "Si99": [9.9, 10.86, 2.62], "Si100": [9.46, 4.92, 11.15], "Si101": [11.31, 9.56, 4.89], "Si102": [1.93, 7.63, 8.61], "Si103": [4.38, 3.44, 7.26], "Si104": [5.5, 5.56, 2.29], "Si105": [2.92, 10.8, 1.99], "Si106": [3.04, 4.97, 9.63], "Si107": [1.69, 7.47, 5.45], "Ce108": [7.26, 10.35, 9.0]}}, "gap_in_hse06_ev": 5.92, "gap_in_r2scan_ev": 4.71, "levels": [{"charges": "+1/0", "above_valence_edge_in_hse06_ev": 0.52, "below_conduction_edge_in_hse06_ev": 5.4, "above_valence_edge_in_r2scan_ev": -0.17, "notes_on_hse06": ["Here the spin changes on the atoms beside the Ce, and hardly on the Ce itself."]}, {"charges": "0/−1", "above_valence_edge_in_hse06_ev": 3.15, "below_conduction_edge_in_hse06_ev": 2.77, "above_valence_edge_in_r2scan_ev": 2.71}], "vertical_levels": [{"from_charge": "+1", "to_charge": "0", "above_valence_edge_in_hse06_ev": 2.25, "below_conduction_edge_in_hse06_ev": 3.67}, {"from_charge": "0", "to_charge": "−1", "above_valence_edge_in_hse06_ev": 4.39, "below_conduction_edge_in_hse06_ev": 1.53}, {"from_charge": "−1", "to_charge": "0", "above_valence_edge_in_hse06_ev": 1.92, "below_conduction_edge_in_hse06_ev": 4.0}], "states_in_hse06": [{"charge": "+1", "unpaired_electrons": 1, "carriers": "on or beside the defect", "lowest_of_the_charges_tried_at_fermi_levels": "below 0.52 eV", "formation_energy_in_r2scan_ev": 0.87, "correction_included_in_hse06_ev": 0.16, "bonds_of_the_added_Ce": "O at 2.09, O at 2.17, O at 2.21, O at 2.22, O at 2.42, O at 2.54, O at 2.70, O at 2.72 Å", "atoms_with_most_spin": [{"atom": "O64", "spin": 0.69, "from_the_added_atom_angstrom": 2.7, "bonds": "Hf at 2.25, Hf at 2.36, Hf at 2.41, Ce at 2.72 Å"}, {"atom": "O52", "spin": 0.22, "from_the_added_atom_angstrom": 4.6, "bonds": "Hf at 1.97, Hf at 2.02 Å"}, {"atom": "O78", "spin": 0.1, "from_the_added_atom_angstrom": 2.2, "bonds": "Hf at 1.98, Hf at 2.13, Ce at 2.21 Å"}], "other_minima": [{"uncorrected_energy_over_this_in_hse06_ev": 0.36, "unpaired_electrons": 1}], "unpaired_electrons_tried_in_either_method": [1], "starts": {"HSE06": 3, "r²SCAN": 14}, "largest_force_ev_per_angstrom": 0.048, "relaxed_positions_of_atoms_that_moved_over_0.15_angstrom": {"Hf1": [8.95, 1.43, 11.35], "O22": [11.96, 10.28, 8.45], "O24": [9.5, 9.39, 9.41], "O26": [1.03, 6.19, 4.92], "O40": [9.5, 0.18, 7.63], "O41": [5.33, 8.98, 1.85], "O44": [6.14, 0.69, 1.45], "O46": [11.04, 2.42, 0.37], "O49": [7.11, 0.75, 7.13], "O52": [8.06, 8.71, 1.18], "O54": [8.86, 2.64, 7.87], "O55": [5.75, 9.34, 7.57], "O62": [11.42, 11.16, 5.45], "O78": [7.73, 1.28, 9.8], "O87": [0.78, 8.82, 4.93], "Si97": [10.46, 10.59, 8.88], "Ce108": [7.26, 10.39, 8.73]}}, {"charge": "0", "unpaired_electrons": 0, "lowest_of_the_charges_tried_at_fermi_levels": "above 0.52 eV and below 3.15 eV", "formation_energy_in_r2scan_ev": 0.71, "bonds_of_the_added_Ce": "O at 2.12, O at 2.18, O at 2.21, O at 2.23, O at 2.42, O at 2.51, O at 2.60, O at 2.73 Å", "unpaired_electrons_tried_in_either_method": [0], "starts": {"HSE06": 1, "r²SCAN": 9}, "largest_force_ev_per_angstrom": 0.034, "relaxed_positions_of_atoms_that_moved_over_0.15_angstrom": {"O22": [11.97, 10.33, 8.48], "O24": [9.5, 9.42, 9.41], "O26": [1.03, 6.19, 4.91], "O40": [9.53, 0.24, 7.64], "O49": [7.13, 0.69, 7.09], "O55": [5.77, 9.34, 7.56], "O62": [11.43, 11.15, 5.46], "O87": [0.79, 8.82, 4.91], "Si90": [8.57, 1.36, 6.92], "Ce108": [7.29, 10.4, 8.78]}}, {"charge": "−1", "unpaired_electrons": 1, "carriers": "on or beside the defect", "lowest_of_the_charges_tried_at_fermi_levels": "above 3.15 eV", "formation_energy_in_r2scan_ev": 3.42, "correction_included_in_hse06_ev": 0.17, "bonds_of_the_added_Ce": "O at 2.23, O at 2.27, O at 2.37, O at 2.39, O at 2.51, O at 2.59, O at 2.74, O at 2.74 Å", "atoms_with_most_spin": [{"atom": "Ce108", "spin": 0.98}], "unpaired_electrons_tried_in_either_method": [1], "starts": {"HSE06": 1, "r²SCAN": 8}, "largest_force_ev_per_angstrom": 0.035, "relaxed_positions_of_atoms_that_moved_over_0.15_angstrom": {"Hf3": [5.72, 10.19, 0.14], "O22": [12.0, 10.37, 8.48], "O24": [9.58, 9.43, 9.44], "O26": [1.02, 6.18, 4.91], "O39": [10.91, 8.09, 11.64], "O40": [9.58, 0.3, 7.65], "O49": [7.17, 0.74, 6.9], "O53": [8.9, 1.87, 5.33], "O55": [5.55, 9.31, 7.45], "O62": [11.43, 11.14, 5.45], "O78": [7.73, 1.41, 9.66], "O87": [0.77, 8.8, 4.9], "Si90": [8.6, 1.4, 6.88], "Ce108": [7.3, 10.39, 8.67]}}]}